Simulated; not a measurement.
{"formula": "Ti6CP2", "space_group": "C2/m", "property": "orbital make-up of the electronic states", "method": {"name": "r²SCAN, with Löwdin's projections of the states", "program": "our DFT code", "known_error": "In our tests on 61 crystals, our DFT code and VASP agreed within 0.05 eV on a centre and 1 point on a share nine times in ten, but another choice of orbitals often changes a share by 10 to 60% of itself, and typically moves a centre by 0.1 eV, or by 0.3 for an early metal's d and 0.7 for a metal's p."}, "notes": ["Our DFT code projects the states on free atoms' orbitals, made orthogonal by Löwdin's method, and our own script averages over energy, so counts and shares are approximate.", "A shell's centre is the mean energy of the middle 80% of its filled states, over all its element's atoms, and its marks are the means around their 10% and 90% points. Its count includes its share of the bonds, so a formally empty shell has one too.", "Energies are from the Fermi level, and states are counted down to −17 eV. A shell may have gaps between its marks, so its centre is a mean and needn't be a level. Weight in a distant band can pull a mark far out, and the centre too.", "Densities of states are of both spins, and are converged to about 5%, except beside narrow peaks and in dips. Those at the Fermi level are averaged over about 0.1 eV, so beside a steep edge they take in its tail.", "The rest of the states lies in shells that aren't named, such as most elements' outer s, or in no orbital, as between the atoms. Most metals' empty p shells aren't projected on, so their neighbours' counts and shares take in part of that weight."], "values": {"filled_shells": {"Ti 3d": {"electrons_per_atom": 3.0, "centre_eV": -1.88, "lower_mark_eV": -5.6, "upper_mark_eV": -0.3}, "C 2p": {"electrons_per_atom": 3.4, "centre_eV": -3.51, "lower_mark_eV": -5.2, "upper_mark_eV": -2.2}, "P 3p": {"electrons_per_atom": 3.9, "centre_eV": -4.3, "lower_mark_eV": -5.8, "upper_mark_eV": -2.3}}, "states_at_the_fermi_level_per_eV_per_atom": 0.7, "mean_states_per_eV_per_atom_in_ranges_from_the_fermi_level": {"−1.5 to 0 eV": 0.85, "−0.3 to 0 eV": 0.7, "0 to 0.3 eV": 0.72, "0 to 1.5 eV": 0.7}, "shares_at_the_fermi_level_percent": {"Ti 3d": 91, "P 3p": 2, "C 2p": 1, "the rest": 6}, "states_at_the_fermi_level_per_eV_per_atom_of_its_element": {"Ti 3d": 0.95, "C 2p": 0.073, "P 3p": 0.048}}, "structure": {"cell": {"a": 9.884, "b": 3.282, "c": 7.811, "beta": 90.7}, "sites": [["Ti", "4i", 0.0587, 0, 0.2586], ["Ti", "4i", 0.3609, 0, 0.4534], ["Ti", "4i", 0.3651, 0, 0.0475], ["C", "2a", 0, 0, 0], ["P", "4i", 0.2444, 0, 0.7479]], "relaxed_in": "r²SCAN", "starting_structure": "a calculated one, made by putting other elements into a structure from the Materials Project or the Crystallography Open Database and relaxing it with the learned potential PET-OMat"}, "ground_state": {"method": "r²SCAN", "program": "our DFT code", "energy_above_hull_meV_per_atom": 22, "magnetic_order": "none"}, "notes_on_the_results": {"notes": ["Within 1.5 eV of the Fermi level the density of states, per eV and atom and averaged over about 0.1 eV, is highest (1.29) at −1.05 eV. It stays above half of that from −1.48 to −0.73 eV. Within 1.5 eV of the Fermi level it is lowest (0.42) at +0.60 eV."]}, "run_times": {"this_property": ["Our DFT code, r²SCAN single point with density of states (9 atoms, 605 k-points, 3,969-point k-mesh for the density of states): 46 s on 16 vCPUs (AMD EPYC)."]}}